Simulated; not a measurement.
{"formula": "LiYGa4", "space_group": "P-6m2", "property": "orbital make-up of the electronic states", "method": {"name": "r²SCAN, with Löwdin's projections of the states", "program": "our DFT code", "known_error": "In our tests on 61 crystals, our DFT code and VASP agreed within 0.05 eV on a centre and 1 point on a share nine times in ten, but another choice of orbitals often changes a share by 10 to 60% of itself, and typically moves a centre by 0.1 eV, or by 0.3 for an early metal's d and 0.7 for a metal's p."}, "notes": ["Our DFT code projects the states on free atoms' orbitals, made orthogonal by Löwdin's method, and our own script averages over energy, so counts and shares are approximate.", "A shell's centre is the mean energy of the middle 80% of its filled states, over all its element's atoms, and its marks are the means around their 10% and 90% points. Its count includes its share of the bonds, so a formally empty shell has one too.", "Energies are from the Fermi level, and states are counted down to −17 eV. A shell may have gaps between its marks, so its centre is a mean and needn't be a level. Weight in a distant band can pull a mark far out, and the centre too.", "Densities of states are of both spins, and are converged to about 5%, except beside narrow peaks and in dips. Those at the Fermi level are averaged over about 0.1 eV, so beside a steep edge they take in its tail.", "The rest of the states lies in shells that aren't named, such as most elements' outer s, or in no orbital, as between the atoms. Most metals' empty p shells aren't projected on, so their neighbours' counts and shares take in part of that weight.", "The d shell of Y is wide enough to take in part of the neighbours' states, so its weight in the filled states and at the Fermi level can be too high."], "values": {"filled_shells": {"Y 4d": {"electrons_per_atom": 2.2, "centre_eV": -3.15, "lower_mark_eV": -7.6, "upper_mark_eV": -1.1}, "Ga 4s": {"electrons_per_atom": 1.0, "centre_eV": -7.5, "lower_mark_eV": -10.0, "upper_mark_eV": -3.9}, "Ga 4p": {"electrons_per_atom": 2.3, "centre_eV": -3.61, "lower_mark_eV": -8.1, "upper_mark_eV": -1.4}}, "states_at_the_fermi_level_per_eV_per_atom": 0.068, "mean_states_per_eV_per_atom_in_ranges_from_the_fermi_level": {"−1.5 to 0 eV": 0.17, "−0.3 to 0 eV": 0.042, "0 to 0.3 eV": 0.12, "0 to 1.5 eV": 0.43}, "shares_at_the_fermi_level_percent": {"Ga 4p": 48, "Y 4d": 29, "Ga 4s": 14, "the rest": 9}, "states_at_the_fermi_level_per_eV_per_atom_of_its_element": {"Y 4d": 0.12, "Ga 4s": 0.015, "Ga 4p": 0.049}}, "structure": {"cell": {"a": 4.297, "c": 6.911}, "sites": [["Li", "1a", 0, 0, 0], ["Y", "1b", 0, 0, 0.5], ["Ga", "2h", "1/3", "2/3", 0.1891], ["Ga", "2i", "2/3", "1/3", 0.2769]], "relaxed_in": "r²SCAN", "starting_structure": "a measured one from the Crystallography Open Database"}, "ground_state": {"method": "r²SCAN", "program": "our DFT code", "energy_above_hull_meV_per_atom": 0, "magnetic_order": "none"}, "notes_on_the_results": {"notes": ["Within 1.5 eV of the Fermi level the density of states, per eV and atom and averaged over about 0.1 eV, is highest (0.74) at +0.85 eV. Within 1.5 eV of the Fermi level it is lowest (0.039) at −0.20 eV."]}, "run_times": {"this_property": ["Our DFT code, r²SCAN single point with density of states (6 atoms, 500 k-points, 3,240-point k-mesh for the density of states): 37 s on 4 vCPUs (AMD EPYC)."]}}